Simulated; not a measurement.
{"formula": "BaPdAs", "space_group": "I4_1md", "property": "electric field gradients and quadrupole couplings", "method": {"name": "r²SCAN+rVV10", "program": "dft", "known_error": "In our tests on 74 crystals, 83 quadrupole couplings of various elements lay typically 10% from the measured ones, and within 25% four times in five, though small ones can be far off."}, "notes": ["The gradients are for atoms at rest. Vzz is the tensor's principal value of largest size. A coupling is the size of eQVzz/h, for the isotope's tabulated quadrupole moment Q (Stone, IAEA, INDC(NDS)-0833, 2021)."], "caution": "Some of these results are doubtful; see the notes after them.", "values": {"sites": {"Ba": {"Vzz_1e21_V_per_m2": -4.36, "asymmetry": 0.24, "isotope": "137Ba", "quadrupole_coupling_size_MHz": 24.9, "highest_NQR_line_MHz": 12.6}, "Pd": {"Vzz_1e21_V_per_m2": null}, "As": {"Vzz_1e21_V_per_m2": -8.64, "asymmetry": 0.4, "Vzz_axis": "at right angles to c", "isotope": "75As", "quadrupole_coupling_size_MHz": 65.0, "highest_NQR_line_MHz": 33.3}}}, "structure": {"cell": {"a": 4.483, "c": 15.158}, "sites": [["Ba", "4a", 0, 0, 0], ["Pd", "4a", 0, 0, 0.4146], ["As", "4a", 0, 0, 0.5816]], "relaxed_in": "r²SCAN+rVV10", "starting_structure": "a calculated one from the Alexandria database"}, "ground_state": {"method": "r²SCAN+rVV10", "program": "dft", "energy_above_hull_meV_per_atom": 14, "magnetic_order": "none"}, "notes_on_the_results": {"notes": ["In 10²¹ V/m², Vzz comes out as +11.6 (asymmetry 0.01) at Pd. That isn't given as a value, since it's what is left of large parts that cancel, on which our codes have disagreed.", "By Löwdin's projections, As's p orbital along the axis of Vzz holds 1.33 electrons, and the two across it 1.21 each on average. These counts move charge from anions to cations, so they compare only between sites with like neighbours, and to about 0.03 electron. In our tests an imbalance of under 0.2 electron followed the gradient poorly.", "At Ba, a coarser mesh of k-points may change the gradient by up to a quarter, or by 0.04 × 10²¹ V/m² where it is small.", "The remaining notes are on the crystal's structure and ground state.", "The crystal lies 14 meV per atom above another structure of this formula, one built by analogy with a form of SrPdAs, in space group P6_3/mmc.", "Another structure of this formula, one from the Materials Project in space group P-6m2, lies 12 meV per atom below the crystal."]}, "run_times": {"this_property": ["r²SCAN+rVV10 single point with electric field gradients (6 atoms, 2,700 k-points): 25 s on 16 vCPUs (Intel Xeon).", "r²SCAN+rVV10 single point with electric field gradients (6 atoms, 1,200 k-points): 56 s on 4 vCPUs (Intel Xeon).", "r²SCAN+rVV10 single point (6 atoms, 576 k-points): 46 s on 4 vCPUs (Intel Xeon).", "Together these used 13 vCPU-minutes."]}}